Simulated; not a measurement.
{"series": "Capture at the (+4/+3) level of defects on a site of P in zinc-blende InP", "what_changes": "the atom that is put in", "about": "These values are gathered from the members' own records, and the series may have further members that aren't given here. A pair of members is compared in the methods that have both. The methods disagree on it if two put it in opposite orders, each by more than any stated margin, and it's otherwise too close to tell if one is within that margin. Signs are counted likewise. A percentage is null where the mean size is within the margin. Agreement between methods doesn't show that they're right.", "quantities": [{"quantity": "the level above the valence band, in eV", "methods_and_checks": ["DFT, in supercells of 120 to 224 sites, with the screened hybrid HSE06, r²SCAN with 1/ε∞ of exact exchange (DD-r²SCAN), the middle-range hybrid HISS and plain r²SCAN. Each has its own band edges and its own curves, along the line between the two charges' minima. A small v is a vacancy. HSE06's levels passed their lab check, missing 55 measured ones, mostly in Si, Ge and GaN, by 0.13 eV on average (10% of the gap), while HISS's and r²SCAN's failed it. HSE06's differences within a host missed by 0.14 eV, nearly their own mean size, its only three in oxides were about 0.4 eV too shallow, and no gate oxide or silicon nitride was checked."], "members": [{"member": "Ga_P", "note": "+3 is never the stable charge. Its own record has further notes. In Ga_P(+4), Ga has left its site. In Ga_P(+3), Ga has left its site.", "HSE06": 0.36, "DD-r²SCAN": 0.33, "HISS": 0.52, "r²SCAN": 0.06}, {"member": "In_P", "note": "+3 is never the stable charge. Its own record has further notes. It's outside the gap in r²SCAN.", "HSE06": 0.34, "HISS": 0.47}]}, {"quantity": "the mean of the two charges' relaxation energies, in eV", "methods_and_checks": ["DFT, in supercells of 120 to 224 sites, with the screened hybrid HSE06, r²SCAN with 1/ε∞ of exact exchange (DD-r²SCAN), the middle-range hybrid HISS and plain r²SCAN. Each has its own band edges and its own curves, along the line between the two charges' minima. A small v is a vacancy. These missed their lab check: 20 in HSE06, mostly in GaN, were too large by 0.17 eV on average (53% of their mean), as an offset and not a factor, though changes within a host were good to 28%."], "members": [{"member": "Ga_P", "note": "+3 is never the stable charge. Its own record has further notes. In Ga_P(+4), Ga has left its site. In Ga_P(+3), Ga has left its site."}, {"member": "In_P", "note": "+3 is never the stable charge. Its own record has further notes.", "HSE06": 0.5, "DD-r²SCAN": 0.54, "HISS": 0.57}]}, {"quantity": "the classical barrier to capturing a hole, in eV, where the level is in the gap and the curves give one under 2.5", "methods_and_checks": ["DFT, in supercells of 120 to 224 sites, with the screened hybrid HSE06, r²SCAN with 1/ε∞ of exact exchange (DD-r²SCAN), the middle-range hybrid HISS and plain r²SCAN. Each has its own band edges and its own curves, along the line between the two charges' minima. A small v is a vacancy. These missed their lab check: half of 16 in HSE06 were 0.12 to 2.3 eV where the measured activation energy is under 0.09, so a high one doesn't show that the real capture is slow."], "members": [{"member": "Ga_P", "note": "+3 is never the stable charge. Its own record has further notes. In Ga_P(+4), Ga has left its site. In Ga_P(+3), Ga has left its site.", "HSE06": 0.0, "DD-r²SCAN": 0.0, "HISS": 0.01, "r²SCAN": 0.04}, {"member": "In_P", "note": "+3 is never the stable charge. Its own record has further notes.", "HSE06": 0.02, "DD-r²SCAN": 0.04, "HISS": 0.01}], "agreement": {"margin": 0.03, "all methods": {"on_each_member's_sign": {"agree": 0, "disagree": 0, "too_close_to_tell": 2}, "on_each_pair's_order": {"agree": 0, "disagree": 0, "too_close_to_tell": 1}}, "DD-r²SCAN against HSE06": {"on_each_member's_sign": {"agree": 0, "disagree": 0, "too_close_to_tell": 2}, "on_each_pair's_order": {"agree": 0, "disagree": 0, "too_close_to_tell": 1}, "mean_difference": 0.01, "mean_absolute_difference_as_percent_of_the_mean_size": null, "mean_absolute_difference_in_changes_between_members_as_percent_of_their_mean_size": null}, "HISS against HSE06": {"on_each_member's_sign": {"agree": 0, "disagree": 0, "too_close_to_tell": 2}, "on_each_pair's_order": {"agree": 0, "disagree": 0, "too_close_to_tell": 1}, "mean_difference": 0.0, "mean_absolute_difference_as_percent_of_the_mean_size": null, "mean_absolute_difference_in_changes_between_members_as_percent_of_their_mean_size": null}}}]}